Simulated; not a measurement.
{"formula": "KMo2O2(PO4)(P2O7)", "space_group": "C2/c", "property": "a calculation that gave no result", "of": {"calculation": "magnetocrystalline anisotropy", "settings": {"functional": "r2SCAN", "self-consistent": false}}, "method": {"name": "magnetocrystalline anisotropy, for the crystal as relaxed in r²SCAN+U (U = 2.7 eV on Mo)", "program": "dft"}, "notes": ["The remaining notes are on the crystal's structure and ground state.", "The gap in r²SCAN+U may be too narrow, but a U on Mo or W can also open a gap in a crystal that is really a metal.", "r²SCAN+U can choose the wrong magnetic order, or give one to a crystal that really has none.", "A U can give moments to a compound with one d electron that really has none, as it does the metal SrVO₃, and VO₂, whose ions really pair."], "caution": "The crystal's structure or ground state is in some doubt; see the notes after the results.", "structure": {"cell": {"a": 10.799, "b": 14.078, "c": 8.886, "beta": 126.53}, "sites": [["K", "4c", 0.25, 0.25, 0], ["Mo", "8f", 0.2453, 0.0804, 0.671], ["P", "4e", 0, 0.9892, 0.25], ["P", "8f", 0.0572, 0.2955, 0.4391], ["O", "4e", 0, 0.2393, 0.25], ["O", "8f", 0.0522, 0.0515, 0.4188], ["O", "8f", 0.0872, 0.3429, 0.0986], ["O", "8f", 0.1255, 0.2258, 0.5965], ["O", "8f", 0.1337, 0.0746, 0.7926], ["O", "8f", 0.1713, 0.3701, 0.4655], ["O", "8f", 0.1748, 0.4732, 0.7698]], "relaxed_in": "r²SCAN+U (U = 2.7 eV on Mo)", "starting_structure": "a measured one from the Crystallography Open Database"}, "ground_state": {"method": "r²SCAN+U", "program": "dft", "energy_above_hull_meV_per_atom": 0, "magnetic_order": "ferromagnetic", "kind_of_order_is_decided_in_this_method": false}, "notes_on_the_results": {"notes": ["The anisotropy is not settled, since second variation couldn't be solved, and self-consistent runs alone aren't made for an order of so low a symmetry. The finest k-mesh has 27 points, with a smearing of 0.05 eV.", "The remaining notes are on the crystal's structure and ground state.", "The magnetic order is undecided, since the lowest states are too close to rank with confidence.", "The gap depends on the order: in r²SCAN+U and on the same k-points, another state, with opposed spins and no net moment, has a gap that is 0.13 eV wider."]}, "run_times": {"this_calculation": ["r²SCAN single point with force-theorem magnetic anisotropy, stopped by an error (38 atoms, 3×3×3 k-mesh, spin-polarised): 69 s on 16 vCPUs (AMD EPYC).", "r²SCAN single point (38 atoms, 3×3×3 k-mesh, spin-polarised): 29 s on 16 vCPUs (AMD EPYC).", "pymatgen, Ewald sums of magnetic dipoles: 1 s on 4 vCPUs (AMD EPYC).", "Together these used 26 vCPU-minutes."]}}